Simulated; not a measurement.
{"formula": "Ba2Se", "space_group": "P-3m1", "property": "a calculation that gave no result", "of": {"calculation": "the spins' linear response", "settings": {"transition": "Curie", "functional": "r2SCAN"}}, "method": {"name": "the spins' linear response, for the crystal as relaxed in r²SCAN+rVV10", "program": "dft"}, "notes": ["The remaining notes are on the crystal's structure and ground state.", "r²SCAN+rVV10 can give a metal moments that are too large, or that the real one lacks, and can choose the wrong order."], "caution": "The crystal's structure or ground state is in some doubt; see the notes after the results.", "structure": {"cell": {"a": 4.624, "c": 7.82}, "sites": [["Ba", "2d", "1/3", "2/3", 0.2448], ["Se", "1a", 0, 0, 0]], "relaxed_in": "r²SCAN+rVV10", "starting_structure": "a calculated one from the Alexandria database"}, "ground_state": {"method": "r²SCAN+rVV10", "program": "dft", "energy_above_hull_meV_per_atom": 85, "magnetic_order": "ferrimagnetic"}, "notes_on_the_results": {"notes": ["The calculation in r²SCAN gave no ordering temperature. The response couldn't be completed, as happens where a moment dies on the finer mesh or the state is unstable, so there are no values.", "The remaining notes are on the crystal's structure and ground state.", "In its magnetic order, a distortion shifts atoms by up to 0.03 Å, which is averaged out in the structure that is given."]}, "run_times": {"this_calculation": ["r²SCAN single point (3 atoms, 144 k-points, spin-polarised, light settings): 12 s on 4 vCPUs (Intel Xeon).", "r²SCAN single point with exchange couplings, stopped by an error (3 atoms, 756 k-points, spin-polarised): 40 s on 16 vCPUs (Intel Xeon).", "Together these used 11 vCPU-minutes."]}}